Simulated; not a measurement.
{"formula": "Sr2Pt6SiB", "space_group": "R-3m", "property": "optical response and colour of a metal", "method": {"name": "r²SCAN", "program": "dft", "known_error": "In our tests on 21 metals, its reflectance near 633 nm missed the measured one by 4 percentage points in the median, but by 19 to 28 in copper, TiN and AuAl₂, and in an earlier test by 38 in VN."}, "notes": ["The spectrum is that of independent particles, without local fields or spin–orbit coupling. The free electrons' damping isn't calculated, but taken as 0.1 eV. The transitions between bands are smeared by 0.1 eV, and their lifetimes, which would smooth peaks and dips, are left out.", "A reflectance is a flat surface's at normal incidence, and the colour is that of its mirror reflection in daylight. They and ε are means over polarisations. The film is free-standing and has that mean ε, and the sunlight is AM1.5G. The sphere is far smaller than the wavelength, and a value for a range is a mean over photon energy.", "The lowest plasmon is taken as the first energy at which ε₁ rises through zero with an ε₂ under 2, or under 5 if that zero is sharp. The strongest peak of energy loss can lie far higher. Over 8 eV ε₁ often grazes zero, so the plasmon can be many eV wide, and another zero could have counted. Its energy hasn't been tested against measurement."], "values": {"unscreened_plasma_energy_of_free_electrons_eV": 3.42, "least_unscreened_plasma_energy_over_polarisations_eV": 2.9, "polarisation_of_plasmon_and_onset": "across c", "lowest_plasmon_eV": 12.28, "interband_onset_eV": null, "reflectance_percent": {"450 nm": 54, "550 nm": 53, "633 nm": 57, "650 nm": 57}, "permittivity_at_633_nm": {"ε1": -2.5, "ε2": 18}, "interband_ε2": {"0.5 eV": 35, "0.75 eV": 35, "1 eV": 31, "1.25 eV": 32, "1.5 eV": 32, "2 eV": 18, "3 eV": 11, "5 eV": 5.4}, "plasmonic_quality_−ε1/ε2_at_633_nm": 0.13, "colour_CIELAB": {"L*": 78, "a*": 2, "b*": 0, "C*": 2}, "sunlight_absorbed_by_an_opaque_piece_percent": 43, "daylight_through_a_10_nm_film_percent": 26, "width_of_hyperbolic_range_eV": 0.0, "absorption_of_a_small_sphere_in_water_um2_per_um3": {"400 to 700 nm": 18, "700 to 1350 nm": 4.3}, "mean_interband_ε2_from_800_to_2500_nm": 33}, "structure": {"cell": {"a": 5.888, "c": 18.041}, "sites": [["Sr", "6c", 0, 0, 0.2849], ["Pt", "18h", 0.1538, 0.8462, 0.106], ["Si", "3a", 0, 0, 0], ["B", "3b", 0, 0, 0.5]], "relaxed_in": "r²SCAN", "starting_structure": "a calculated one from the Alexandria database"}, "ground_state": {"method": "r²SCAN", "program": "dft", "energy_above_hull_meV_per_atom": 28, "magnetic_order": "none"}, "notes_on_the_results": {"notes": ["The free electrons' plasma energy is 3.42 eV (3.7 across c and 2.9 along c). The plasmon is given for light polarised across c, where the crystal conducts best. That polarisation's ε₁ first rises through zero at 0.50 eV, but with an ε₂ of 55 that is too damped to count as a plasmon. The lowest zero that is sharp, or has little loss, is the plasmon at 12.28 eV.", "Up to 8 eV, the mean ε₂ of the transitions between bands has a local peak of 40 at 0.6 eV. For light polarised across c, the ε₂ of the transitions between bands is already over 1 at 0.3 eV, the lowest energy that is looked at, so no onset is given. A clear window, in which it stays under 1 just above the plasmon, is looked for only where the plasmon lies under 5 eV.", "At 633 nm, by axis, ε is −7.3 + 18i across c and 7.2 + 19i along c. Depending on the polarisation, it reflects 61% across c and 48% along c, a contrast of 13 points.", "The absorption of a small sphere of it in water has no strong, clear peak between 0.5 and 5 eV, but rises to 72 μm² per μm³ by 5 eV. The sphere's plasmon needs ε₁ near −3.5 and a small ε₂.", "From 1.49 eV to 2.63 eV, ε₁ is negative for one polarisation and positive for another, and that is the widest of several such stretches. But to count as hyperbolic it has to be larger in size than ε₂ in both, and no such range is 0.05 eV wide. Within that stretch it comes nearest at 1.92 eV, where ε is −7.7 + 19i across c and 7.2 + 18i along c."]}, "run_times": {"this_property": ["r²SCAN single point with independent-particle optics (10 atoms, 432 k-points, 163 bands, k·p interpolation between the k-points): 2.2 min on 4 vCPUs (AMD EPYC)."]}}